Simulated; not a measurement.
{"formula": "CuAl2O4", "space_group": "Fd-3m", "property": "relaxed structure and ground state", "method": {"name": "vdW-DF2", "program": "VASP 6.6.1", "in_general": "The crystal is relaxed with density functional theory in VASP, a plane-wave PAW code, using vdW-DF2, a nonlocal van der Waals functional, with spin. DFT starts from a learned potential's guess (PET-MAD or PET-OMat) where that lies near the starting structure, and from the starting structure too where the guess goes far. A few collinear magnetic orders are tried wherever a moment survives, and the relaxation keeps the starting symmetry unless such an order lowers it. All this is at 0 K, for perfectly ordered crystals, without zero-point energy, spin–orbit coupling or a Hubbard U. VASP gives the energies, forces and stresses, and our own optimiser moves the atoms and the cell, with the stress corrected for the finite cutoff.", "caveats": ["The ground state's runs didn't search the filling of the open d or f shell, so a state of lower energy, perhaps with a gap, may have been missed.", "It is calculated as a normal spinel, with all the Cu on the tetrahedral sites. Real samples are partly inverted."]}, "values": {"volume_Å3_per_atom": 10.12, "density_g_per_cm3": 4.25, "formation_energy_eV_per_atom": -2.577, "band_gap_eV": 0.0, "magnetic_order": "ferromagnetic", "net_spin_moment_μB_per_formula_unit": 1.0, "largest_atomic_spin_moment_μB": 0.6}, "structure": {"origin_choice": 2, "cell": {"a": 8.276}, "sites": [["Cu", "8a", 0.125, 0.125, 0.125], ["Al", "16d", 0.5, 0.5, 0.5], ["O", "32e", 0.2655, 0.2655, 0.2655]], "relaxed_in": "vdW-DF2", "starting_structure": "a calculated one from the Materials Project", "before_relaxation": {"space_group": "Fd-3m", "origin_choice": 2, "cell": {"a": 8.062}, "sites": [["Cu", "8a", 0.125, 0.125, 0.125], ["Al", "16d", 0.5, 0.5, 0.5], ["O", "32e", 0.2645, 0.2645, 0.2645]]}}, "notes_on_the_results": {"notes": ["Relaxed CuAl₂O₄: space group Fd-3m, 14 atoms in the primitive cell, 10.12 Å³ per atom, 4.25 g/cm³", "Neighbours: Cu has 4 O at 2.01 Å [CuO₄ tetrahedron]. Al has 6 O at 1.95 Å [AlO₆ octahedron, angles 82 to 98°]. O has 3 Al at 1.95 Å and 1 Cu at 2.01 Å. The shortest Al–Al distance is 2.93 Å, Cu–Al 3.43 Å and Cu–Cu 3.58 Å.", "Formation energy: −2.577 eV per atom, from fcc Cu (space group Fm-3m), fcc Al (space group Fm-3m) and O₂ molecules.", "Magnetism: ferromagnetic, with a net moment of 1.00 μB per formula unit (μ₀M = 0.164 T). The moments within atomic spheres, whose radii are about 0.4 of each atom's shortest bond and so grow with it, are Cu 0.60, O 0.09 μB.", "This is the lowest state found from 15 collinear starts. On the structure relaxed from parallel spins, rougher runs with fewer k-points give the states these energies in meV per Cu, by the share of Cu–Cu pairs that are opposed: parallel, 0; all at 3.58 Å and all at 6.86 Å, +14.8; 1/4 at 3.58 Å and 7/12 at 6.86 Å, +30; 1/4 at 3.58 Å and 3/4 at 6.86 Å, +31. With the full k-points, and relaxed only where that promised a gain, the best other state lies 18.5 meV per Cu higher. The list leaves out further states, from +38 up.", "Band gap (vdW-DF2): none, so it is a metal. The density of states at the Fermi level, averaged over about 0.1 eV, is 0.80 per eV per atom. Its spin polarisation is 100%, in favour of the minority spin. It is a half-metal: the majority spin has a gap of 3.44 eV, with the Fermi level 0.22 eV above the gap's lower edge."]}, "run_times": {"this_calculation": ["VASP, vdW-DF2 single point, 16 runs (14 atoms): from 27 s (3×3×3 k-mesh, spin-polarised, light settings) to 2.3 min (7×7×7 k-mesh, spin-polarised) on 16 vCPUs, summing to 15 min.", "VASP, vdW-DF2 single point, 4 runs (spin-polarised, light settings): from 1.9 min (28 atoms, 64 k-points) to 10 min (56 atoms, 32 k-points) on 32 vCPUs (AMD EPYC), summing to 20 min.", "The learned potential PET-OMat, finite-difference Hessian to precondition DFT's relaxation (14 atoms): 11 s on 4 vCPUs (AMD EPYC).", "VASP, vdW-DF2 relaxation (14 atoms, 5×5×5 k-mesh, spin-polarised, 4 steps): 3.5 min on 16 vCPUs (AMD EPYC).", "VASP, vdW-DF2 single point with band energies (14 atoms, 7×7×7 k-mesh, bands at 56 k-points, spin-polarised): 3.1 min on 16 vCPUs (AMD EPYC).", "Together these used 16 vCPU-hours."]}}